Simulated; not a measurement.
{"formula": "RbScTiBr6", "space_group": "C2/c", "property": "band gap", "method": {"name": "HSE06, without phonons or spin–orbit coupling", "program": "dft", "known_error": "In our tests on 44 magnetic insulators of 3d metals, HSE06 missed the measured gap, mostly an edge of absorption, by 0.7 eV on average, and was usually too wide."}, "notes": ["The least direct gap is taken within one spin.", "HSE06's band edges were sought on its k-mesh, at points where the ground state's bands lie at or near their edges, and where its own levels pointed to a narrower gap. So a place that symmetry doesn't fix is usually taken from those bands, and is only rough.", "HSE06 can hold up moments and open a false gap in a compound that is really a metal, as many with one d electron or a mixed valence are.", "Coordinates of k are in the reciprocal axes of the conventional cell.", "The remaining notes are on the crystal's structure and ground state.", "The crystal's structure is within 0.1 Å of space group P-31c.", "r²SCAN+U+rVV10 can choose the wrong magnetic order, or give one to a crystal that really has none.", "With a U, an order of the d orbitals can distort a crystal far more than it really does."], "caution": "The crystal's structure or ground state is in some doubt; see the notes after the results.", "values": {"band_gap_eV": 2.17, "gap_type": "indirect", "valence_top_at": "Γ", "conduction_bottom_at": "near k = (0.09, 0.98, −0.5)", "least_direct_gap_eV": 2.21, "least_direct_gap_at": "Γ", "sizes_of_the_largest_moments_within_atomic_spheres_μB": {"Ti": 1.62}}, "structure": {"cell": {"a": 6.885, "b": 11.958, "c": 15.046, "beta": 90.11}, "sites": [["Rb", "4a", 0, 0, 0], ["Sc", "4e", 0, 0.3346, 0.25], ["Ti", "4e", 0, 0.6666, 0.25], ["Br", "8f", 0.127, 0.497, 0.3547], ["Br", "8f", 0.1777, 0.1847, 0.3523], ["Br", "8f", 0.1865, 0.181, 0.8517]], "relaxed_in": "r²SCAN+U+rVV10 (U = 1.4 eV on Ti)", "starting_structure": "a calculated one from the Alexandria database"}, "ground_state": {"method": "r²SCAN+U+rVV10", "program": "dft", "energy_above_hull_meV_per_atom": 34, "band_gap_eV": 1.48, "magnetic_order": "ferromagnetic", "kind_of_order_is_decided_in_this_method": false}, "notes_on_the_results": {"notes": ["Both edges belong to the majority spin.", "The remaining notes are on the crystal's structure and ground state.", "The crystal's relaxation began in space group P-31c with 18 atoms in the primitive cell, and didn't keep that symmetry.", "The magnetic order is undecided, since the lowest states are too close to rank with confidence."]}, "run_times": {"this_property": ["HSE06 single point with band energies (18 atoms, 12 k-points, bands at 5 k-points, spin-polarised): 2.4 min on 16 vCPUs (Intel Xeon)."]}}